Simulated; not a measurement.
{"formula": "TlRe3Se4Cl2", "space_group": "P-1", "property": "point defect", "of": {"defect": "Tl vacancy"}, "method": {"name": "HSE06 supercell at one k-point, with the atoms held where r²SCAN+rVV10 left them after a search in PBEsol, and corrected for its size", "program": "VASP 6.6.1, with our DFT code for the band gap and the permittivities, and pydefect 0.10.1 for the correction"}, "notes": ["Charges from +3 to −1 were calculated, in a supercell of 60 atoms whose images lie 11.7 Å apart. There, at one mean-value k-point, away from Γ, VASP relaxed eleven defect structures with PBEsol, and then, with r²SCAN+rVV10, the best at each charge that the defect held. A relaxation stops, often at its first step in the second functional, once it is predicted to gain under 4 meV more in the first or 8 meV in the second, and that gain is counted. One that runs out of steps may have up to 50 meV left. The size correction (after Kumagai and Oba) uses a static permittivity of 10.9 to 14.0 by axis.", "The remaining notes are on the crystal's structure and ground state.", "The gap in r²SCAN+rVV10 is typically 20 to 30% too narrow, by our tests."], "caution": "Some of these results are doubtful; see the notes after them.", "values": {"host_band_gap_eV": 2.19, "stable_charges": [0, -1], "transition_levels": [{"charges": "0/-1", "above_valence_band_eV": null, "below_conduction_band_eV": null}]}, "structure": {"cell": {"a": 6.592, "b": 8.764, "c": 8.842, "alpha": 84.94, "beta": 82.5, "gamma": 68.87}, "sites": [["Tl", "2i", 0.2012, 0.1311, 0.4672], ["Re", "2i", 0.2757, 0.4204, 0.0244], ["Re", "2i", 0.3221, 0.6839, 0.1047], ["Re", "2i", 0.4068, 0.6032, 0.8158], ["Se", "2i", 0.0209, 0.7152, 0.942], ["Se", "2i", 0.2002, 0.4967, 0.3006], ["Se", "2i", 0.3628, 0.3423, 0.7505], ["Se", "2i", 0.4557, 0.8555, 0.8978], ["Cl", "2i", 0.0848, 0.9218, 0.2414], ["Cl", "2i", 0.2872, 0.7412, 0.5758]], "relaxed_in": "r²SCAN+rVV10", "starting_structure": "a calculated one from the Materials Project"}, "ground_state": {"method": "r²SCAN+rVV10", "program": "our DFT code", "energy_above_hull_meV_per_atom": 0, "magnetic_order": "none"}, "notes_on_the_results": {"notes": ["VASP then ran HSE06 on two of the defect's structures and on the perfect cell, with the atoms held. Those are the states that were stable in r²SCAN or might become so, and the hybrid hasn't tested any other charge. The valence-band top is the perfect cell's highest level, moved by r²SCAN's step from its k-point to the true top, and the gap of 2.2 eV is HSE06's by our DFT code. These values leave out spin–orbit coupling, which narrows the ground state's gap by 0.09 eV.", "A carrier is widely spread in the hybrid. In so small a cell its exchange with itself and the size correction then make its level too deep, so that isn't settled. In our tests such acceptors came out 0.15 to 0.35 eV deeper than measured.", "As the Fermi level rises through the gap, the defect's charge goes from 0 to −1. (0/−1) isn't settled, and came out 0.21 eV above the valence-band top and 1.97 eV below the conduction-band bottom. No positive state was found to be stable in the gap.", "Counting from the valence-band top, the study from r²SCAN+rVV10's energies, in the same gap, has (0/−1) not settled.", "At a charge of 0, with one unpaired electron and 50% of the atoms' spin on four Re, its 4 nearest Cl (at first 3.07 to 3.33 Å away) move about 0.05 Å outwards, and its 3 nearest Se (at first 3.40 to 3.71 Å away) move by under 0.05 Å on average. At a charge of −1, its 4 nearest Cl (at first 3.07 to 3.33 Å away) move about 0.05 Å outwards, and its 3 nearest Se (at first 3.40 to 3.71 Å away) move by under 0.05 Å on average.", "At a charge of 0 a carrier has a wide orbital, which in so small a cell gains up to 0.09 eV too much by exchange with itself, so it may be bound that much less. At a charge of 0 the structure wasn't relaxed in the hybrid, and may spread the hole too far in so polar a crystal, so its level may be deeper."], "on_the_method": {"known_error": "This sort of defect wasn't checked systematically, but donors' levels deeper than 0.1 eV were 0.3 eV from measured ones on average, and anion vacancies' 0.5 eV."}}, "run_times": {"this_property": ["Our DFT code, r²SCAN single point (20 atoms, 24 k-points): 24 s on 4 vCPUs (AMD EPYC).", "Our DFT code, r²SCAN single point (20 atoms, 90 k-points): 25 s on 16 vCPUs (AMD EPYC).", "Our DFT code, r²SCAN single point with band energies, 3 runs (20 atoms, 24 k-points): from 10 s (bands at 15 k-points) to 29 s (bands at 118 k-points) on 16 vCPUs, summing to 65 s.", "Our DFT code, r²SCAN single point with band energies (20 atoms, 48 k-points, bands at 4 k-points): 46 s on 4 vCPUs (Intel Xeon 6975P-C).", "Our DFT code, HSE06 single point with band energies (20 atoms, 24 k-points, bands at 5 k-points): 5.7 min on 32 vCPUs (AMD EPYC).", "Our DFT code, r²SCAN DFPT Γ-point phonons, permittivity and Born charges with their ground state (20 atoms, 36 k-points, further k-points of its own for the field's response): 8 s on one H100 GPU.", "pydefect, finite-size charge corrections, 20 runs: 2 to 3 s each on 4 vCPUs (AMD EPYC), summing to 51 s.", "Its runs, timed or not, include those on the perfect crystal, and the semilocal search for the defect's structures."]}}